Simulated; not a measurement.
{"series": "decomposition of an adsorbed fragment, as the top layers change (reaction: SiH₂CH₃* → SiH(CH₃)* + H*; crystal: Si; face: (001)-2×1; cover of the other sites: none; site: the two atoms of one dimer; other atom's group: H)", "what_changes": "the top layers", "about": "These values are gathered from the members' own records, and the series may have further members that aren't given here. A pair of members is compared in the methods that have both. The methods disagree on it if two put it in opposite orders, each by more than any stated margin, and it's otherwise too close to tell if one is within that margin. Signs are counted likewise. A percentage is null where the mean size is within the margin. Agreement between methods doesn't show that they're right.", "quantities": [{"quantity": "the reaction energy, in eV", "methods_and_checks": ["Plane-wave PAW DFT on slabs in the DFT code, with no zero-point terms. A learned potential proposed the structures, r²SCAN+rVV10 converged them, and any other method is a single point on those. This sort of step missed our check against measurements. Against a barrier that we estimated from the measured lifetime of SiH₃ on Si(001) and an assumed prefactor, with zero-point terms added and the lowest of our mechanisms, r²SCAN+rVV10 was 0.34 eV too low (36% of its size). On the same structures the error was 0.34 eV (37%) in HSE06-D3(BJ), 0.53 eV (56%) in rev-vdW-DF2, 0.40 eV (43%) in RPBE. RPBE has no dispersion term, so can put a state that dispersion binds, as it does a large adsorbed molecule, far too high. The methods' agreement is therefore also counted without it."], "members": [{"member": "the crystal's own, at the two atoms of one dimer (Si–SiH₂CH₃ and Si–H)", "note": "Its own record lists a doubt. In one of its states a bare dimer is flat, and the methods disagree on what that costs.", "r²SCAN+rVV10": -0.88, "HSE06-D3(BJ)": -0.8, "rev-vdW-DF2": -0.73, "RPBE": -0.76}, {"member": "with its top layer of Ge, at the two atoms of one dimer (Ge–SiH₂CH₃ and Ge–H)", "note": "Its own record lists a doubt.", "r²SCAN+rVV10": -0.31, "HSE06-D3(BJ)": -0.26, "rev-vdW-DF2": -0.12, "RPBE": -0.13}], "agreement": {"margin": 0.03, "all methods but RPBE": {"on_each_member's_sign": {"agree": 2, "disagree": 0}, "on_each_pair's_order": {"agree": 1, "disagree": 0}}, "all methods": {"on_each_member's_sign": {"agree": 2, "disagree": 0}, "on_each_pair's_order": {"agree": 1, "disagree": 0}}, "HSE06-D3(BJ) against r²SCAN+rVV10": {"on_each_member's_sign": {"agree": 2, "disagree": 0}, "on_each_pair's_order": {"agree": 1, "disagree": 0}, "mean_difference": 0.065, "mean_absolute_difference_as_percent_of_the_mean_size": 10.9, "mean_absolute_difference_in_changes_between_members_as_percent_of_their_mean_size": 5.3}, "rev-vdW-DF2 against r²SCAN+rVV10": {"on_each_member's_sign": {"agree": 2, "disagree": 0}, "on_each_pair's_order": {"agree": 1, "disagree": 0}, "mean_difference": 0.17, "mean_absolute_difference_as_percent_of_the_mean_size": 28.6, "mean_absolute_difference_in_changes_between_members_as_percent_of_their_mean_size": 7.0}, "RPBE against r²SCAN+rVV10": {"on_each_member's_sign": {"agree": 2, "disagree": 0}, "on_each_pair's_order": {"agree": 1, "disagree": 0}, "mean_difference": 0.15, "mean_absolute_difference_as_percent_of_the_mean_size": 25.2, "mean_absolute_difference_in_changes_between_members_as_percent_of_their_mean_size": 10.5}}}]}